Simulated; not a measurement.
{"formula": "Ru2TiSi", "space_group": "Fm-3m", "property": "quasiparticle band gap", "method": {"name": "G₀W₀ from HSE06 with the DFT code's correction for the incomplete basis, without phonons or spin–orbit coupling, but for the values that name the coupling", "program": "The DFT code, with the basis correction from", "known_error": "In our tests on 25 compounds of Ti, V or Cr, G₀W₀ from HSE06 with the basis correction and the self-energy's diagonal alone missed 5 measured band gaps by 0.7 eV on average (by 19% in the median) and by 1.2 at worst, and was always too wide. It lay from 0 to 2.92 eV above the 20 measured optical gaps, which excitons can lower, and differed from them by 42% in the median. Spin–orbit coupling was left out of those tests."}, "notes": ["For the gap with spin–orbit coupling, each band edge is moved as the coupling moves it in r²SCAN."], "values": {"band_gap_eV": 0.42, "gap_type": "indirect", "valence_top_at": "Γ", "conduction_bottom_at": "X", "least_direct_gap_eV": 1.0, "least_direct_gap_at": "Γ", "numerical_error_eV": 0.26, "quasiparticle_weight_at_valence_top": 0.79, "quasiparticle_weight_at_conduction_bottom": 0.76, "gap_between_the_same_states_in_HSE06_eV": 0.73, "gap_between_the_same_states_with_bare_exchange_eV": null, "band_gap_with_spin_orbit_eV": 0.39, "least_direct_gap_with_spin_orbit_eV": 0.97}, "measured": ["Measured: band gap 0.24 eV (polycrystal)."], "structure": {"cell": {"a": 5.96}, "sites": [["Ru", "8c", 0.25, 0.25, 0.25], ["Ti", "4a", 0, 0, 0], ["Si", "4b", 0.5, 0.5, 0.5]], "relaxed_in": "r²SCAN", "starting_structure": "a calculated one from the Materials Cloud three-dimensional crystals database, as copied in the data set Massive Atomic Diversity"}, "ground_state": {"method": "r²SCAN", "program": "dft", "energy_above_hull_meV_per_atom": 0, "band_gap_eV": 0.11, "magnetic_order": "none"}, "notes_on_the_results": {"notes": ["On 343 k-points, with the screening and the empty bands cut off at 100 eV, G₀W₀'s gap is an unconverged 0.30 eV between the final edge states. Extrapolating the mesh, from 128 and 343 points, changes that by −0.01 eV. The DFT code's own correction for the incomplete basis, taken from two further runs on that finer mesh, one without it and one with it and with the program's own choice of bands and screening cutoff, changes it by +0.12 eV. An edge lies between the mesh's points, where the correction is interpolated. The numerical error is about ±0.26 eV, mostly from the basis. The basis's share of that error isn't measured for this crystal, but is taken as 40% of the correction, and at least 0.25 eV.", "An edge lies at a k-point that only the coarser mesh has, so the gap with bare exchange isn't given.", "The compact d levels of Ru and Ti converge very slowly with the basis in GW, so where they form a band edge, the gap rests on the DFT code's correction for that basis, and may be off by a few tenths of an eV. Its accuracy isn't established for Ru and Ti, where the error may be larger.", "As is usual, this G₀W₀ takes only the self-energy's diagonal, and linearises the quasiparticle equation. The weights Z are from the runs without the basis correction.", "The DFT code gives the quasiparticle levels and their correction for the basis, and our own scripts extrapolate them in k-points and interpolate them onto a denser mesh of k-points."]}, "run_times": {"this_property": ["G₀W₀@HSE06 quasiparticle energies with their ground state, 2 runs (4 atoms, 144 bands, 100 eV screening cutoff): 21 s (128 k-points) and 62 s (7×7×7 k-mesh) on 4 vCPUs (Intel Xeon).", "r²SCAN single point with band energies (4 atoms, 432 k-points, bands at 26 k-points): 6 s on 4 vCPUs (Intel Xeon).", "G₀W₀@HSE06 quasiparticle energies without the basis correction, with their ground state (4 atoms, 7×7×7 k-mesh, 144 bands, 100 eV screening cutoff): 38 s on 4 vCPUs (Intel Xeon).", "G₀W₀@HSE06 quasiparticle energies with the basis correction, with their ground state (4 atoms, 7×7×7 k-mesh, 114 bands, 100 eV screening cutoff): 44 s on 4 vCPUs (Intel Xeon).", "r²SCAN+SOC single point with band energies (4 atoms, 7×7×7 k-mesh, with a search for the band edges over many further k-points): 7 s on 4 vCPUs (Intel Xeon).", "Together these used 12 vCPU-minutes."]}}